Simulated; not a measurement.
{"formula": "KAlH4", "space_group": "Pnma", "property": "lattice thermal conductivity", "of": {"temperature_K": 600}, "method": {"name": "the phonons' Boltzmann equation with three-phonon, four-phonon and isotope scattering, and wave-like tunnelling between branches, on forces from r²SCAN", "program": "The DFT code, phono3py 4.13 and FourPhonon 1.3, with our own scripts for the force constants", "known_error": "In our tests near 300 K, some in PBEsol, crystals that were too anharmonic for this method or had imaginary modes came out at 0.3 to 4 times the measured value."}, "notes": ["The crystal is taken as perfectly ordered, and any mixing of its elements on one kind of site, as in a solid solution, would usually lower the conductivity, and greatly if their masses differ widely.", "Wavevectors q are in the reciprocal axes of the conventional cell.", "The remaining notes are on the crystal's structure and ground state.", "The gap in r²SCAN is typically 20 to 30% too narrow, by our tests."], "caution": "Some of these results are doubtful; see the notes after them.", "structure": {"cell": {"a": 8.788, "b": 5.701, "c": 7.268}, "sites": [["K", "4c", 0.1769, 0.25, 0.1636], ["Al", "4c", 0.0687, 0.25, 0.6811], ["H", "4c", 0.2129, 0.25, 0.5417], ["H", "4c", 0.4076, 0.25, 0.9272], ["H", "8d", 0.0802, 0.0198, 0.8127]], "relaxed_in": "r²SCAN", "starting_structure": "a calculated one from the Materials Project"}, "values": {"conductivity_W_per_m_K": null}, "ground_state": {"method": "r²SCAN", "program": "dft", "energy_above_hull_meV_per_atom": 0, "magnetic_order": "none"}, "notes_on_the_results": {"notes": ["The conductivity isn't settled, since in displacements as large as thermal motion's at 600 K the cubic forces are 31.5% of the harmonic ones, and we trust force constants of the lattice at rest only up to 30%. The fitted force constants give no imaginary phonon.", "Its phonons' widths are on average 66.2% of their frequencies, counting none as over 100%, where we trust this perturbation theory only up to 8%. Without four-phonon scattering, whose calculated rates are unsure once they are so high, the mean width would be 13.1%. The solution itself came to 1.38 W/(m K), as a mean over directions. That and the figures below may be far off, and count as no values. In our tests, crystals that were too anharmonic mostly came out at 0.4 to 0.9 times their measured conductivities, but CuI at 4 times. The force constants were fitted to the forces in 58 randomly displaced supercells, with Born charges found by perturbation theory with r²SCAN.", "By direction, the solution came to 1.56 W/(m K) along a, 1.26 along b and 1.32 along c.", "The heat capacity is 2.06 MJ/(m³ K). In displacements as large as classical thermal motion's, the cubic forces are 31% of the harmonic ones. The strongest bonds set that figure, which says little of a loosely held atom. Over all the modes, most of which carry little heat, the phonons' widths are on average 66.2% of their frequencies, and would be 13.1% without four-phonon scattering. Four-phonon collisions make 60% of the scattering of those that carry the heat.", "Half of the heat is carried by phonons below 35 cm⁻¹, and nine tenths below 136, in a spectrum that reaches 1849 and whose widest gap runs from 893 to 1726. Half is carried by free paths of over 1.8 nm, in modes that hold 0.45% of the heat capacity. Half is carried by phonons that are faster than 2.3 km/s, and half by those that live longer than 0.72 ps. These medians follow whichever modes still carry the heat, so more scattering can raise them.", "By frequency, in steps of 100 cm⁻¹ from zero, the shares of the heat are 87, 5, 1, 1, 0, 0, 0 and 2%, with 4% above 800. By branch, counted from the lowest at each wavevector, the first 6 carry 32, 23, 23, 1, 3 and 1%, and the other 66 together 17%.", "These are the 8 modes with the largest shares of the heat on this mesh of 245 wavevectors, each with its number of equivalent wavevectors, its frequency, speed and lifetime, and their joint share: branch 3 at q = (1/5, 0, 0), ×2, 30 cm⁻¹, 3.8 km/s, 2.0 ps, 5.6%; branch 1 at q = (0, 1/7, 0), ×2, 17 cm⁻¹, 2.1 km/s, 5.4 ps, 5.0%; branch 3 at q = (0, 0, 1/7), ×2, 30 cm⁻¹, 4.5 km/s, 1.5 ps, 4.7%; branch 1 at q = (0, 0, 1/7), ×2, 13 cm⁻¹, 1.9 km/s, 6.9 ps, 3.8%; branch 2 at q = (1/5, 0, 1/7), ×4, 27 cm⁻¹, 2.6 km/s, 1.8 ps, 3.7%; branch 3 at q = (0, 1/7, 0), ×2, 33 cm⁻¹, 3.8 km/s, 1.2 ps, 3.7%; branch 3 at q = (0, 1/7, 1/7), ×4, 40 cm⁻¹, 3.6 km/s, 0.80 ps, 3.4%; branch 2 at q = (0, 0, 1/7), ×2, 17 cm⁻¹, 2.6 km/s, 3.3 ps, 3.3%. The modes nearest Γ also stand for the longer waves that the mesh misses, so their shares, and those of the lowest frequencies, depend on the mesh. The four-phonon rates are sampled at random, so the lifetime and share of a mode that is scattered mostly that way can be far off.", "It would be 19% higher without four-phonon scattering, the same with one isotope of each element, and the same by relaxation times. Tunnelling between modes gives 93% of it, or 1.3 W/(m K), which is left out of the shares of the heat above. In grains of 100 nm, whose walls scatter every phonon, it is 1.38 W/(m K), or 100% as much. That includes 1.3 W/(m K) of tunnelling, which was calculated again with the walls' scattering added to the modes' widths. Of the heat in those grains, tunnelling aside, half is carried below 36 cm⁻¹ and nine tenths below 140, and the lowest three branches carry 76%. With tunnelling, the conductivity within such a grain is 1.56 W/(m K) along a, 1.25 along b and 1.32 along c. Tunnelling isn't calculated again for the mean values without four-phonon scattering and with one isotope of each element, but is held at 1.3 W/(m K).", "By the fitted force constants, the lowest optical mode at Γ is 55 cm⁻¹, moving the atoms mostly along b, with 76% of its kinetic energy on K and 21% on Al; and the lowest mode of the waves that double the cell, at q = (0, 0, 1/2), is 39 cm⁻¹, moving the atoms mostly along b, with 66% of its kinetic energy on K and 30% on Al. Under 40 cm⁻¹ the fit can be off by tens of cm⁻¹, and can hide a weak instability. A mode can be low because its atoms are heavy, so these shares needn't show which atom is held most loosely.", "At 600 K its phonons are strongly damped. Heat then also shifts their frequencies, which is left out, and can change the value by a third or more. The widths and the four-phonon share may be too high, and the conductivity too low, since the crystal has stiff bonds, with phonons up to 1849 cm⁻¹, and where such bonds swing, as in a molecular ion, this method can overstate four-phonon scattering. Hydrogen's zero-point motion is large, and its effect on the force constants is left out. In our test, r²SCAN gave LiH 1.5 times its measured conductivity, and NaH 3 times a pressed pellet's.", "In its harmonic spectrum, by frozen waves, a mode at Γ or on the zone's boundary is too soft, beside the calculation's noise, to be sure of its frequency or that it's real."]}, "run_times": {"this_property": ["Drawing of randomly displaced supercells: 2 s on 4 vCPUs (Intel Xeon).", "r²SCAN single point, 62 runs: from 7 s (96 atoms, 6 k-points) to 23 s (120 atoms, 12 k-points) on 16 vCPUs (AMD EPYC), summing to 12 min.", "r²SCAN DFPT permittivity and Born charges with their ground state (24 atoms, 24 k-points, further k-points of its own for the field's response): 13 s on 16 vCPUs (AMD EPYC).", "phono3py and FourPhonon, phonon Boltzmann transport with three-phonon scattering and randomly sampled four-phonon processes, after a fit of force constants to given forces (24 atoms, 245 three-phonon q-points): 8.2 min on 16 vCPUs (AMD EPYC).", "Together these used 5.5 vCPU-hours."]}}